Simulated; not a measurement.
{"property": "migration barrier of a dopant or an impurity", "host": "Sc2O3", "host_structure": "bixbyite", "guest": "Ga", "defect": "interstitial Ga", "charge": 1, "unpaired_electrons": 0, "choice_of_charge": "A rough first look in r²SCAN tried the charges +3 and +1. This one was taken as the lowest of those over part of the gap. It needn't be the stable one at a given Fermi level.", "definition": "The highest point of the lowest path that was found on which the guest can travel without end in at least one direction, counted from the defect's lowest form (a form is a relaxed local minimum), at a fixed charge and spin. As for diffusion in equilibrium, the path needn't pass through that form, though a guest that starts there has to get out of it first. The guest may take a host atom's site while that atom stays beside it (within 3.3 Å for the lowest form, unless the path has a lower one, and about 4.7 Å on the way, or 0.3 Å more in the larger cell). It leaves out the energy to form the defect, and any trapping at others.", "method": "Plane-wave PAW DFT in our DFT code, on the host's r²SCAN lattice, with the supercell fixed and all atoms free. Forms were relaxed from many starts and joined by climbing-image elastic bands, in r²SCAN at 420 eV, in 80 sites with one mean-value k-point. The search then went on from its low forms and hops in 320 sites with the Γ point. In all it took 116 relaxations and 71 bands in r²SCAN. r²SCAN's barrier is from single points on the deciding structures, at 520 eV with one mean-value k-point. HSE06's adds to each of those the change from r²SCAN to HSE06 in the 80-site cell, where both relaxed the forms and the bands. HSE06 had no search of its own. The barrier has no spin polarisation. Single points at 420 eV, with the searches' k-points, then tested the lowest form and the highest saddle against r²SCAN's triplet and, if that lay under 2.5 eV above, against a start with opposite spins. Warnings about magnetism can come from those. A charged cell has a uniform background, and no correction, which would nearly cancel in a barrier. There is no zero-point, thermal, spin–orbit or added dispersion term.", "known_errors": "Against measured barriers of interstitials, r²SCAN missed 13 in covalent semiconductors, mostly silicon, by 0.11 eV on average (at worst 0.75 too low); 5 of H, Li and He in TiO₂, SnO₂ and In₂O₃ by 0.42 eV on average (at worst 1.15 too low); and 10 loosely measured ones, most in nitrides, by 0.43 eV on average (at worst 1.15 too low). HSE06 did about as well. None was of a halogen or in HfO₂, ZrO₂ or Al₂O₃, and a measured barrier can include trapping or be along a harder direction. The search can miss a lower form or path. A second one, with other random starts and twice the effort, moved 3 of 97 barriers by over 0.1 eV. VASP, on the same structures, came within 0.02 eV of 18 r²SCAN barriers of closed-shell defects in hosts with a gap, on average, and 0.11 at worst.", "migration_barrier_eV": {"r2SCAN": 1.1, "HSE06": 1.08}, "r2SCAN_barrier_is_for_travel": "in all three dimensions", "directions": {"about": "These are r²SCAN's as relaxed, and those by extent count from form A. Directions and planes are in the conventional cell, and stand for their equivalents, which together may span more dimensions than one path does. All but the lowest had a lighter search, and so are upper bounds.", "r2SCAN_barriers_by_extent_of_travel_eV": {"in all three dimensions": 1.1}}, "path": {"about": "Structures and energies here are r²SCAN's as relaxed, before the final single points, and energies count from form A. A letter stands for all of a form's copies by symmetry, and a hop may be taken either way. Up to five of the lowest forms are listed, with those on the path. Other atoms than those named may lie well off their sites.", "forms": {"A": {"r2SCAN_energy_eV": 0.0, "is": "Ga between the sites. Nearest to the guest are 3 O at 1.95 Å."}, "B": {"r2SCAN_energy_eV": 0.43, "is": "Ga between the sites. Nearest to the guest are 3 O at 1.94 to 2.12 Å."}, "C": {"r2SCAN_energy_eV": 0.5, "is": "Ga between the sites. Nearest to the guest are 2 O at 1.84 to 1.85 Å and 1 O at 2.23 Å."}, "D": {"r2SCAN_energy_eV": 0.5, "is": "Ga between the sites. Nearest to the guest are 2 O at 1.83 to 1.85 Å."}, "E": {"r2SCAN_energy_eV": 0.65, "is": "Ga between the sites. Nearest to the guest are 3 O at 2.02 Å and 3 O at 2.41 Å."}}, "hops": [{"hop": 1, "between": ["B", "A"], "largest_moves": "Ga by 0.7 Å", "r2SCAN_energies_along_it_eV": [0.43, 0.45, 0.37, 0.2, 0.0]}, {"hop": 2, "between": ["B", "C"], "largest_moves": "Ga by 1.4 Å", "r2SCAN_energies_along_it_eV": [0.43, 0.46, 0.5, 0.51, 0.5]}, {"hop": 3, "between": ["C", "D"], "largest_moves": "O by 0.9 Å, O by 0.8 Å and Ga by 0.7 Å", "r2SCAN_energies_along_it_eV": [0.5, 0.74, 1.1, 0.77, 0.5, 0.5], "is_the_highest": true}, {"hop": 4, "between": ["C", "D"], "largest_moves": "Ga by 0.4 Å", "r2SCAN_energies_along_it_eV": [0.5, 0.5, 0.5, 0.51, 0.5]}], "a_sequence_of_hops_that_repeats": [1, 2, 3, 4, 2, 1], "at_the_highest_saddle": "Nearest to the guest are 2 O at 1.83 Å."}, "r2SCAN_as_relaxed_by_sites_in_the_supercell_eV": {"80": 1.16, "320": 1.1, "80, for the larger cell's form and saddle": 1.16}, "structures": {"about": "The cells are the host's r²SCAN ones. The atoms are those within 4.5 Å of the guest, in Å from it, as r²SCAN relaxed them. The saddle needn't lie beside the lowest form.", "space_group": "Ia-3 (206)", "conventional_cell_ang": [[9.835, 0.0, 0.0], [0.0, 9.835, 0.0], [0.0, 0.0, 9.835]], "supercell_ang": [[-9.835, 9.835, 9.835], [9.835, -9.835, 9.835], [9.835, 9.835, -9.835]], "lowest_form": ["Ga 0.00 0.00 0.00", "O 0.17 -1.94 -0.09", "O -1.94 0.09 -0.17", "O 0.09 0.17 1.94", "Sc -1.47 -1.47 1.47", "Sc -0.99 1.85 -1.46", "Sc 1.85 1.46 0.99", "Sc 1.46 -0.99 -1.85", "O -0.22 0.28 -2.64", "O 2.65 -0.22 -0.28", "O 0.28 2.65 0.22", "O -2.45 -2.57 0.11", "O -0.11 -2.45 2.57", "O -2.57 -0.11 2.45", "Sc -1.08 -3.17 -1.41", "Sc -3.17 1.41 1.08", "Sc 1.41 -1.08 3.17", "O 0.25 -2.43 -2.87", "O 2.87 0.25 2.43", "O -2.43 2.87 -0.25", "Sc -3.55 -1.10 -1.05", "Sc 1.05 -3.55 1.10", "Sc -1.10 1.05 3.55", "O 2.56 0.34 -2.95", "O 0.34 2.95 -2.56", "O 2.95 2.56 -0.34", "O -2.45 -2.00 -2.56", "O 2.57 -2.45 2.01", "O -2.00 2.57 2.45", "Sc -1.07 -1.07 -3.90", "Sc 3.90 -1.07 1.07", "Sc -1.07 3.90 1.07", "Sc 1.02 1.41 -3.91", "Sc 3.92 1.02 -1.41", "Sc 1.41 3.92 -1.02"], "highest_saddle": ["Ga 0.00 0.00 0.00", "O -0.97 -1.15 1.04", "O 0.97 -1.15 -1.04", "O 1.59 1.41 1.27", "O -1.59 1.41 -1.27", "Sc 0.00 2.54 0.00", "Sc -0.01 0.50 -2.64", "Sc 0.00 0.50 2.64", "Sc -2.63 0.47 0.34", "Sc 2.64 0.47 -0.34", "O 1.32 1.77 -1.56", "O -1.32 1.77 1.56", "Sc 0.00 -2.77 0.00", "O 1.28 -0.98 3.38", "O -1.28 -0.98 -3.38", "O 3.56 -0.57 1.16", "O -3.56 -0.57 -1.16", "O 1.31 -3.22 1.54", "O -1.31 -3.22 -1.54", "Sc -2.13 -2.13 2.48", "Sc 2.13 -2.13 -2.48", "O -1.40 -0.56 3.73", "O 1.39 -0.56 -3.73", "O -3.63 -0.98 1.53", "O 3.63 -0.98 -1.53", "O -1.40 -3.74 1.19", "O 1.40 -3.74 -1.19", "Sc 2.81 -2.08 2.45", "Sc -2.81 -2.08 -2.45", "O 0.95 4.03 1.08", "O -0.95 4.03 -1.08", "O 0.97 1.70 3.92", "O -0.97 1.70 -3.92", "Sc 2.17 2.90 2.50", "Sc -2.17 2.90 -2.50"]}, "warnings_in_any_run_including_those_set_aside": {"cutoff_below_recommended": "The cutoff of 420 eV is below the recommended 500 eV.", "neb_end_point": "The last end point is at least 0.007 eV higher than another geometry on the same side of the energy maximum, so the barrier from this end point is underestimated.", "barrier_in_doubt": "The path is highest at an end point, so it has no barrier, to the accuracy of force_tolerance.", "lost_moment": "An atom or the cell lost its initial magnetic moment."}, "run_times": ["a first look at one charge, with several r²SCAN relaxations side by side, in our DFT code (81 atoms): 184 s on 16 vCPUs (AMD EPYC).", "a stretch of the search, which is many r²SCAN relaxations and elastic bands, in our DFT code, 3 runs (81 to 321 atoms): 340 to 6,442 s each on 16 vCPUs (AMD EPYC).", "r²SCAN single point, in our DFT code, 2 runs (81 atoms): 16 s each on 16 vCPUs (AMD EPYC).", "r²SCAN single point, at the higher cutoff and on the finer mesh, in our DFT code, 2 runs (321 atoms): 101 to 143 s each on 16 vCPUs (AMD EPYC).", "relaxations in r²SCAN and then in HSE06, in our DFT code (81 atoms): 100 s on 16 vCPUs (AMD EPYC).", "elastic bands in r²SCAN and then in HSE06, with their ends' relaxations, in our DFT code (81 atoms): 498 s on 16 vCPUs (AMD EPYC).", "HSE06 single point, in our DFT code (81 atoms): 55 s on 16 vCPUs (AMD EPYC).", "r²SCAN single points that test a closed shell against spin-polarised states, in our DFT code (321 atoms): 564 s on 16 vCPUs (AMD EPYC).", "r²SCAN and HSE06 single points that test a closed shell against spin-polarised states, in our DFT code, 2 runs (81 atoms): 212 to 316 s each on 16 vCPUs (AMD EPYC)."]}